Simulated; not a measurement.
{"formula": "LaMoN3", "space_group": "Pm", "property": "electric field gradients and quadrupole couplings", "method": {"name": "r²SCAN", "program": "dft", "known_error": "In our tests on 74 crystals, 83 quadrupole couplings of various elements lay typically 10% from the measured ones, and within 25% four times in five, though small ones can be far off."}, "notes": ["The gradients are for atoms at rest. Vzz is the tensor's principal value of largest size. A coupling is the size of eQVzz/h, for the isotope's tabulated quadrupole moment Q (Stone, IAEA, INDC(NDS)-0833, 2021). A site's number counts its element's sites in the structure's order."], "caution": "Some of these results are doubtful; see the notes after them.", "structure": {"cell": {"a": 5.812, "b": 3.885, "c": 6.004, "beta": 95.61}, "sites": [["La", "1a", 0, 0, 0], ["La", "1a", 0.4703, 0, 0.5178], ["Mo", "1b", -0.0046, 0.5, 0.4954], ["Mo", "1b", 0.5189, 0.5, 0.0073], ["N", "1a", 0.032, 0, 0.4168], ["N", "1a", 0.5366, 0, 0.9291], ["N", "1b", 0.2478, 0.5, 0.7153], ["N", "1b", 0.3307, 0.5, 0.2221], ["N", "1b", 0.7553, 0.5, 0.6546], ["N", "1b", 0.8168, 0.5, 0.1545]], "relaxed_in": "r²SCAN", "starting_structure": "a calculated one from the Alexandria database"}, "values": {"sites": {"La1": {"Vzz_1e21_V_per_m2": 6.16, "asymmetry": 0.37, "isotope": "139La", "quadrupole_coupling_size_MHz": 30.7, "highest_NQR_line_MHz": 6.48}, "La2": {"Vzz_1e21_V_per_m2": 13.2, "asymmetry": 0.38, "isotope": "139La", "quadrupole_coupling_size_MHz": 65.6, "highest_NQR_line_MHz": 13.8}, "Mo1": {"Vzz_1e21_V_per_m2": 10.7, "asymmetry": 0.19, "isotope": "95Mo", "quadrupole_coupling_size_MHz": 5.68, "highest_NQR_line_MHz": 1.69}, "Mo2": {"Vzz_1e21_V_per_m2": 11.0, "asymmetry": 0.35, "isotope": "95Mo", "quadrupole_coupling_size_MHz": 5.83, "highest_NQR_line_MHz": 1.71}, "N1": {"Vzz_1e21_V_per_m2": -2.0, "asymmetry": 0.92, "Vzz_axis": "along c", "isotope": "14N", "quadrupole_coupling_size_MHz": 0.991, "highest_NQR_line_MHz": 0.971}, "N2": {"Vzz_1e21_V_per_m2": -2.07, "asymmetry": 0.45, "Vzz_axis": "along c", "isotope": "14N", "quadrupole_coupling_size_MHz": 1.02, "highest_NQR_line_MHz": 0.884}, "N3": {"Vzz_1e21_V_per_m2": 1.57, "asymmetry": 0.34, "Vzz_axis": "along b", "isotope": "14N", "quadrupole_coupling_size_MHz": 0.774, "highest_NQR_line_MHz": 0.647}, "N4": {"Vzz_1e21_V_per_m2": -2.6, "asymmetry": 0.09, "Vzz_axis": "towards a neighbouring Mo", "isotope": "14N", "quadrupole_coupling_size_MHz": 1.28, "highest_NQR_line_MHz": 0.992}, "N5": {"Vzz_1e21_V_per_m2": -2.44, "asymmetry": 0.35, "Vzz_axis": "towards a neighbouring Mo", "isotope": "14N", "quadrupole_coupling_size_MHz": 1.21, "highest_NQR_line_MHz": 1.01}, "N6": {"Vzz_1e21_V_per_m2": -1.4, "asymmetry": 0.26, "Vzz_axis": "at 46° to its shortest bond (to Mo)", "isotope": "14N", "quadrupole_coupling_size_MHz": 0.69, "highest_NQR_line_MHz": 0.561}}}, "ground_state": {"method": "r²SCAN", "program": "dft", "energy_above_hull_meV_per_atom": 12, "magnetic_order": "none"}, "notes_on_the_results": {"notes": ["By Löwdin's projections, N2's p orbital along the axis of Vzz holds 1.44 electrons, and the two across it 1.35 each on average; N4's p orbital along the axis of Vzz holds 1.36 electrons, and the two across it 1.32 each on average; N5's p orbital along the axis of Vzz holds 1.36 electrons, and the two across it 1.32 each on average. These counts move charge from anions to cations, so they compare only between sites with like neighbours, and to about 0.03 electron. In our tests an imbalance of under 0.2 electron followed the gradient poorly.", "Where the asymmetry is near 1, Vzz's sign and axis say little.", "The remaining notes are on the crystal's structure and ground state.", "The crystal lies 12 meV per atom above another structure of this formula, one from the Materials Project in space group C2/c.", "In r²SCAN, a gap as narrow as this crystal's is often half the real one, or less."]}, "run_times": {"this_property": ["r²SCAN single point with electric field gradients (10 atoms, 280 k-points): 35 s on 4 vCPUs (Intel Xeon).", "r²SCAN single point (10 atoms, 280 k-points): 53 s on 4 vCPUs (Intel Xeon).", "Together these used 5.9 vCPU-minutes."]}}